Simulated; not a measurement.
{"formula": "YIr4In", "space_group": "F-43m", "property": "Mössbauer parameters", "of": {"nucleus": "193Ir"}, "method": {"name": "r²SCAN", "program": "dft", "known_error": "These runs use's own PAW data, which differ from the ground state's."}, "notes": ["Spin–orbit coupling is left out, which can move the gradients at and beside Ir and In. In our tests it moved some heavy elements' by next to nothing, and Bi's in Bi₂Se₃ by over half."], "structure": {"cell": {"a": 7.473}, "sites": [["Y", "4a", 0, 0, 0], ["Ir", "16e", 0.6244, 0.6244, 0.6244], ["In", "4c", 0.25, 0.25, 0.25]], "relaxed_in": "r²SCAN", "starting_structure": "a calculated one from the Alexandria database"}, "values": {"sites": {"Ir": {"isomer_shift_mm_per_s": 0.55, "quadrupole_splitting_mm_per_s": -2.98, "Vzz_1e21_V_per_m2": -19.3, "asymmetry": 0, "Vzz_axis": "along ⟨111⟩"}}}, "ground_state": {"method": "r²SCAN", "program": "dft", "energy_above_hull_meV_per_atom": 71, "magnetic_order": "none"}, "notes_on_the_results": {"notes": ["The parameters are for atoms at rest. Velocities are for the γ ray of 73 keV. The splitting has the sign of eQVzz, for the ground level's tabulated quadrupole moment Q of +751 mb (Stone, IAEA, INDC(NDS)-0833, 2021).", "By Löwdin's projections in the DFT code, Ir's d orbitals hold 7.99 electrons, and dxy + dx²−y² − (dxz + dyz)/2 − dz² is +0.32, with z along the axis of Vzz. These counts move charge from anions to cations, so they compare only between sites with like neighbours, and to about 0.03 electron. A positive imbalance makes Vzz more positive, but uneven p orbitals, which aren't counted, often outweigh it.", "The isomer shift is against Ir metal, from the density at the nucleus by a straight line that is fitted to the measured shifts of 7 sites. So few sites make the known error itself unsure, and five of them are complex ions, which we calculated in salts of our own choice."]}, "run_times": {"this_property": ["r²SCAN single point with electric field gradients (6 atoms, 16×16×16 k-mesh): 49 s on 4 vCPUs (Intel Xeon).", "r²SCAN single point with electric field gradients on a coarser k-mesh as a check (6 atoms, 12×12×12 k-mesh): 9 s on 4 vCPUs (Intel Xeon).", "r²SCAN single point (6 atoms, 1,024 k-points): 18 s on 4 vCPUs (Intel Xeon).", "Together these used 5.1 vCPU-minutes."]}}